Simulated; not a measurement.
{"formula": "Sc3WO7", "space_group": "C222_1", "property": "surface energy and band edges", "of": {"face": "(0 0 1)", "terminations": ["2 O, with ScW at 0.24 Å beneath it as cut", "Sc2O3, with 2 O at 1.51 Å beneath it as cut"]}, "method": {"name": "r²SCAN+U (U = 3 eV on W) on a slab, with HSE06 for the band edges that are marked so", "program": "dft", "known_error": "Magnets with a gap are untested, and on ten faces of other crystals ionisation energies were on average 0.8 eV too low in r²SCAN and 0.4 eV off in HSE06, and up to 1.7 and 1.1 too low. No slab in those tests had a U."}, "notes": ["The slab was started in the crystal's magnetic order, and no other was tried at the face.", "The band edges are the crystal's own, and leave out the face's states in the gap, which either side may hold.", "The moments are sizes, for each element's outermost atoms, however deep those lie. Each is within a sphere whose radius is about 0.4 of its atom's shortest bond, so a change in that bond at the face changes the value by that alone.", "The cut breaks 16.7 Sc–O (2.09 to 2.31 Å) and 2.8 W–O (1.97 Å) bonds per nm², for the two new faces together.", "The slab's two sides differ, so its energy and stress are their means, and any pair of numbers is in the order of the terminations.", "The slab is bare and stoichiometric. A learned potential (PET-OMat) chose its cut and starting positions, from which r²SCAN+U relaxed it, with its middle held. A reconstruction may have been missed.", "The values leave out spin–orbit coupling.", "The remaining notes are on the crystal's structure and ground state.", "The gap in r²SCAN+U may be too narrow, but a U on Mo or W can also open a gap in a crystal that is really a metal.", "The magnetic orders were compared without spin–orbit coupling, which is strong on W, and can change which is lowest.", "r²SCAN+U can choose the wrong magnetic order, or give one to a crystal that really has none.", "A U can give moments to a compound with one d electron that really has none, as it does the metal SrVO₃, and VO₂, whose ions really pair."], "caution": "Some of these results are doubtful; see the notes after them.", "values": {"mean_surface_energy_J_per_m2": 1.15, "ionisation_energy_eV": [5.22, 3.96], "electron_affinity_eV": [3.48, 2.22], "ionisation_energy_hse06_eV": [5.03, 3.6], "electron_affinity_hse06_eV": [3.53, 2.1], "filled_surface_states_above_valence_top_eV": 0.34, "mean_tensile_surface_stress_averaged_over_directions_N_per_m": 1.2, "outer_atoms_move_out_from_slab_middle_A": [{"O": {"least": -0.22, "greatest": 0.43}}, {"Sc": -0.31, "O": {"least": -0.19, "greatest": 0.1}}], "moment_within_spheres_of_topmost_atoms_μB": [{"W": 0.34}, {"W": 0.39}], "their_moment_within_spheres_in_the_crystal_μB": [{"W": 0.4}, {"W": 0.4}]}, "structure": {"cell": {"a": 7.186, "b": 9.994, "c": 7.003}, "sites": [["Sc", "4a", 0.0388, 0, 0], ["Sc", "8c", 0.2306, 0.2637, 0.7556], ["W", "4a", 0.5041, 0, 0], ["O", "4b", 0, 0.1309, 0.25], ["O", "4b", 0, 0.5895, 0.25], ["O", "4b", 0, 0.8606, 0.25], ["O", "8c", 0.1915, 0.3689, 0.0398], ["O", "8c", 0.2111, 0.3769, 0.4696]], "relaxed_in": "r²SCAN+U (U = 3 eV on W)", "starting_structure": "a calculated one from the Alexandria database", "slab": {"atoms": 132, "thickness_A": 21.0, "surface_cell": {"a": 7.19, "b": 9.99, "gamma": 90.0}}}, "ground_state": {"method": "r²SCAN+U", "program": "dft", "energy_above_hull_meV_per_atom": 76, "magnetic_order": "antiferromagnetic", "kind_of_order_is_decided_in_this_method": false}, "notes_on_the_results": {"notes": ["Relaxing moves O atoms by up to 1.3 Å, so the values are of a face that has rearranged, and may no longer end as it was cut.", "Relaxed in a learned potential, the crystal itself gains a little by distorting, which may have lowered this surface energy by up to 0.07 J/m².", "In HSE06 the crystal and the slab may have their open shells in different states, so its band edges are less sure.", "The surface stress isn't converged with thickness: a thinner slab gives 1.8 N/m.", "In the slab's middle, the orbitals that have a U started from the crystal's own filling. Near its faces they went on from a thinner slab's, which had started from that too. The free atoms were slightly shaken. Some or all of the outer W ions ended in another filling than the crystal's. The outer ions' other fillings weren't searched, and one may lie lower.", "Another cut of this face gives 1.0 J/m².", "The remaining notes are on the crystal's structure and ground state.", "The lowest calculated mixture of competing phases rests on the fitted energy of W, with which that metal's compounds are usually off by 0.1 eV for each of its atoms, and seldom by over 0.3. Alloys and other metal-rich compounds of W are left out in r²SCAN+U, and one of them might lower the mixture.", "In its magnetic order, a distortion shifts atoms by up to 0.01 Å, which is averaged out in the structure that is given.", "A U works against bonds between atoms of Mo or W, and favours moments in their place: in our tests with r²SCAN, it removed the pairs of MoO₂'s measured structure, and took the real La₂Mo₂O₇ from 9 to 67 meV per atom above the hull. Here such atoms have moments and lie near enough to bond, so those moments, the structure and any gap may be false, and the crystal may seem more stable than it is."]}, "run_times": {"this_property": ["The learned potential PET-OMat, first guess at the structure, which DFT may not use (44 atoms): 17 s on 4 vCPUs (AMD EPYC).", "The learned potential PET-OMat, screening and relaxations of candidate slabs, 4 runs: from 3.8 min (at most 96 atoms, 1 face) to 21 min (at most 200 atoms, 8 faces) on 16 vCPUs, summing to 36 min.", "r²SCAN+U single point, 26 runs (spin-polarised): from 43 s (44 atoms, 27 k-points) to 59 min (264 atoms, 3 k-points, cell with vacuum) on 16 vCPUs (Intel Xeon), summing to 3.2 h.", "r²SCAN+U relaxation in a fixed cell, 13 runs (spin-polarised): from 1.7 min (44 atoms, 27 k-points, 6 steps) to 19 min (132 atoms, 6 k-points, cell with vacuum, 18 steps) on 16 vCPUs, summing to 1.8 h.", "r²SCAN+U relaxation in a fixed cell, 2 runs (264 atoms, 3 k-points, spin-polarised, cell with vacuum): 15 min (8 steps) and 27 min (9 steps) on 32 vCPUs (Intel Xeon).", "r²SCAN+U single point with band energies, 7 runs (spin-polarised): from 15 s (44 atoms, 16 k-points, bands at 1 k-point) to 32 min (264 atoms, 3 k-points, bands at 11 k-points, cell with vacuum) on 16 vCPUs (Intel Xeon), summing to 2.0 h.", "HSE06 single point (44 atoms, 16 k-points, spin-polarised): 3.0 min on 16 vCPUs (Intel Xeon).", "HSE06 single point (44 atoms, 16 k-points, spin-polarised): 1.8 min on 32 vCPUs (Intel Xeon).", "PBEsol+U single point (44 atoms, 6 k-points, spin-polarised): 41 s on 4 vCPUs (Intel Xeon Platinum 8488C).", "PBEsol+U single point (44 atoms, 6 k-points, spin-polarised): 3 s on one H100 GPU.", "PBEsol+U search for the lowest filling of the orbitals (44 atoms, 6 k-points, spin-polarised, light settings): 79 s on 16 vCPUs (Intel Xeon).", "HSE06 single point, out of memory (176 atoms, 2 k-points, spin-polarised, cell with vacuum): 35 s on 16 vCPUs (Intel Xeon).", "HSE06 single point, 5 runs (spin-polarised, cell with vacuum): from 91 min (88 atoms, 4 k-points) to 11 h (176 atoms, 2 k-points) on 32 vCPUs (Intel Xeon), summing to 19 h.", "Together these used 749 vCPU-hours and 3 s of an H100.", "These runs were for 6 cuts of its faces together."]}}